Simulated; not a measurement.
{"formula": "Pa3Ru2RhGa3", "space_group": "P-62m", "property": "Bader charges", "method": {"name": "r²SCAN, with Bader's analysis of the density", "program": "our DFT code", "known_error": "In our tests on over 100 crystals, our DFT code's and VASP's mean charges of an element differed by 0.01 e in the median, and by about 0.3 e at most, in perchlorates, where our DFT code's match a calculation with all the electrons."}, "notes": ["A Bader charge is not an oxidation state: in a salt it's usually smaller, and in an alloy it also counts how the atoms share the space.", "Our own script averages the atoms' charges, and gives any maximum of the density on a bond between two like atoms of a non-metal or metalloid to those atoms.", "Electrons between the atoms, as in an electride, count as an atom's unless the density has a maximum there.", "The values leave out spin–orbit coupling.", "The remaining notes are on the crystal's structure and ground state.", "Few compounds of Pa have been made, so a missing competing phase is likelier than usual.", "DFT can miss strong correlation in the 5f bands of protactinium, so the real states at the Fermi level may be quite different."], "values": {"mean_charges_e": {"Pa": 1.43, "Ru": -1.35, "Rh": -1.24, "Ga": -0.12}, "mean_basin_volumes_Å3": {"Pa": 20.5, "Ru": 20.3, "Rh": 19.5, "Ga": 15.5}}, "structure": {"cell": {"a": 7.023, "c": 3.939}, "sites": [["Pa", "3f", 0.4186, 0, 0], ["Ru", "2d", "1/3", "2/3", 0.5], ["Rh", "1a", 0, 0, 0], ["Ga", "3g", 0.7596, 0, 0.5]], "relaxed_in": "r²SCAN", "starting_structure": "a calculated one from the Alexandria database"}, "ground_state": {"method": "r²SCAN", "program": "our DFT code", "energy_above_hull_meV_per_atom": 0, "magnetic_order": "none"}, "run_times": {"this_property": ["Our DFT code, r²SCAN single point with Bader charges (9 atoms, 637 k-points): 79 s on 4 vCPUs (Intel Xeon)."]}}